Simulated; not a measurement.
{"material": "amorphous Nb₀.₇Ba₀.₃O₂.₀₅ on Ge", "family": "amorphous insulators on silicon, germanium and other cubic channels", "design": {"channel": "Ge", "host": "Nb", "guest": "Ba", "share": 0.3, "nitrogen": 0}, "what": "one cell of amorphous Nb₀.₇Ba₀.₃O₂.₀₅", "formula": "Ba10Nb22O65", "method": "Quenched from the melt with the learned potential PET-MAD, which also gave the vibrations, and relaxed with its cell in r²SCAN (our DFT code). The gap with vibrations is from one snapshot, so its difference from the gap at rest is noisy. A gap is at Γ. It passes over one filled level for every 20 anions, and up to as many empty ones that are spread over fewer than ten atoms. The number of empty levels that are passed over is 0 in r²SCAN, 0 in HSE06, and in dielectric-dependent PBE0 0 at rest and 2 in the snapshot. So those four gaps may not all end on the same level. With no empty level passed over in each, and the same filled ones, the gaps would be 3.68, 4.72, 5.81 and 5.51 eV. Our DFT code is version 0.2.0, and VASP is version 6.6.1, in our patched build r10. PET-MAD gives forces in two ways, as the gradient of its energy and by a quicker direct prediction, which needn't agree with it. This cell was quenched with the gradient, and the glasses in the method's own check against measurements with the direct forces. The optical permittivity is from r²SCAN in VASP.", "check_against_measurements": {"summary": "This method failed its check, against internal photoemission from one group on 12 channels and photoemission from seven groups on silicon. Between channels, a change in the insulator's conduction edge over the channel's valence edge was 0.68 eV off (root mean square), where 0.5 was allowed and predicting no change gives 0.70. A change of insulator was 0.69 eV off for electrons, against 0.64, and 0.87 for holes, against 0.92. Without silica, both were about twice as far off as predicting no change. Against internal photoemission, the conduction edges of insulators other than silica lay 0.5 eV too low on silicon, on average, and 0.5 eV too high on germanium. Barriers for holes were 0.7 eV too high on average, and Al₂O₃'s and HfO₂'s on silicon 0.9 to 2.3 eV too high. Nine of the alloy channels weren't compared, SiGe among them. The channel's gap, which the barrier for electrons subtracts, is unchecked, as are the density, the permittivity and the bonds.", "properties": {}}, "caveats": ["By our own rule, a cell is partly crystallised if its cations' strongest Bragg peak is over half a perfect crystal's. Glassy ones have 0.15 to 0.4 of it, and some lie between.", "The hybrid's gaps of these glasses can miss those of real films by about 2 eV either way. Silica's is 9.9 eV against a measured 8.9 (Afanas'ev and Stesmans, 2000)."], "quench_ps": 13.8, "partly_crystallised": false, "density_g_cm3": 4.214, "optical_permittivity_zz": 3.501, "gap_ev": {"r2scan": 3.675, "hse06": 4.715, "dielectric_dependent_pbe0": 5.806, "dielectric_dependent_pbe0_with_vibrations": 5.77}, "cations": {"Ba": {"anions_around": 6.4, "median_bond_angstrom": 2.774}, "Nb": {"anions_around": 5.318, "median_bond_angstrom": 1.943}}, "largest_force_left_ev_angstrom": 0.051, "structure_from_learned_potential": {"lattice_angstrom": [[12.182, 0.0, 0.0], [0.0, 12.182, 0.0], [0.0, 0.0, 12.182]], "sites_fractional": [["Ba", 0.6893, 0.2949, 0.2973], ["O", 0.2684, 0.1181, 0.931], ["O", 0.6854, 0.1766, 0.8525], ["O", 0.4365, 0.8184, 0.1563], ["Nb", 0.0365, 0.1601, 0.2318], ["Nb", 0.1353, 0.3653, 0.6032], ["Nb", 0.0088, 0.4271, 0.8159], ["Nb", 0.3984, 0.7249, 0.8676], ["O", 0.9784, 0.514, 0.2986], ["O", 0.1245, 0.8158, 0.6421], ["O", 0.881, 0.1512, 0.1996], ["Nb", 0.0147, 0.9175, 0.6511], ["O", 0.709, 0.9931, 0.2056], ["O", 0.2182, 0.4562, 0.2764], ["O", 0.0182, 0.3145, 0.6772], ["Nb", 0.6018, 0.5506, 0.8387], ["Nb", 0.5642, 0.0952, 0.9463], ["O", 0.6287, 0.5878, 0.5661], ["Ba", 0.8109, 0.6954, 0.6625], ["O", 0.1119, 0.0289, 0.5809], ["O", 0.5123, 0.0334, 0.8276], ["O", 0.4283, 0.752, 0.5299], ["O", 0.6895, 0.6487, 0.9266], ["O", 0.0601, 0.7137, 0.0936], ["O", 0.0357, 0.0666, 0.3611], ["Ba", 0.1959, 0.5508, 0.0811], ["O", 0.6571, 0.8036, 0.1115], ["O", 0.9004, 0.8926, 0.5605], ["Nb", 0.2562, 0.2621, 0.9132], ["Ba", 0.8012, 0.8859, 0.3722], ["Ba", 0.5696, 0.6212, 0.1646], ["O", 0.564, 0.377, 0.4767], ["O", 0.5095, 0.1879, 0.3398], ["O", 0.3222, 0.369, 0.0189], ["Ba", 0.1168, 0.6921, 0.8178], ["Ba", 0.3703, 0.3275, 0.3989], ["O", 0.8458, 0.691, 0.2177], ["Nb", 0.0875, 0.4014, 0.3156], ["O", 0.9445, 0.904, 0.1898], ["O", 0.3248, 0.8348, 0.8049], ["Nb", 0.1534, 0.1133, 0.459], ["O", 0.7835, 0.435, 0.4769], ["O", 0.2775, 0.0533, 0.4168], ["O", 0.3065, 0.7039, 0.985], ["O", 0.5229, 0.8046, 0.9354], ["Nb", 0.5691, 0.7199, 0.4967], ["Nb", 0.3477, 0.4611, 0.7176], ["O", 0.1244, 0.0967, 0.1384], ["O", 0.9506, 0.8223, 0.7752], ["O", 0.9553, 0.5428, 0.7409], ["O", 0.3228, 0.5997, 0.783], ["O", 0.8819, 0.0459, 0.983], ["Nb", 0.9295, 0.7793, 0.1162], ["O", 0.4817, 0.0259, 0.0715], ["Nb", 0.7266, 0.3185, 0.8124], ["Nb", 0.5499, 0.9103, 0.1578], ["O", 0.6941, 0.0765, 0.4427], ["O", 0.8269, 0.6679, 0.4447], ["O", 0.7213, 0.5035, 0.2688], ["O", 0.9792, 0.0269, 0.7682], ["O", 0.5308, 0.6658, 0.7745], ["O", 0.0766, 0.8994, 0.9517], ["O", 0.5318, 0.9381, 0.3137], ["O", 0.4806, 0.2315, 0.9587], ["O", 0.7166, 0.8551, 0.8023], ["Nb", 0.6666, 0.4334, 0.5679], ["O", 0.6589, 0.833, 0.5444], ["Ba", 0.6717, 0.0245, 0.6671], ["Ba", 0.325, 0.9138, 0.6051], ["O", 0.1372, 0.2445, 0.3491], ["Nb", 0.949, 0.9374, 0.8916], ["O", 0.8704, 0.346, 0.8528], ["Nb", 0.6795, 0.8134, 0.9396], ["O", 0.0588, 0.5072, 0.9319], ["O", 0.7005, 0.2972, 0.6617], ["O", 0.1612, 0.4593, 0.7289], ["Nb", 0.5488, 0.0598, 0.4104], ["O", 0.6271, 0.3913, 0.9151], ["O", 0.3259, 0.3186, 0.7844], ["Nb", 0.7801, 0.0757, 0.1015], ["O", 0.0768, 0.423, 0.4748], ["O", 0.524, 0.3921, 0.1502], ["O", 0.2081, 0.2371, 0.5523], ["O", 0.8528, 0.8178, 0.9803], ["O", 0.3045, 0.4395, 0.5743], ["O", 0.4907, 0.0423, 0.548], ["Ba", 0.267, 0.9397, 0.0455], ["O", 0.5896, 0.7055, 0.3497], ["O", 0.0306, 0.3195, 0.1952], ["Nb", 0.4828, 0.3784, 0.0107], ["O", 0.7122, 0.4885, 0.7452], ["O", 0.4983, 0.4554, 0.7242], ["O", 0.6743, 0.9792, 0.9895], ["O", 0.1146, 0.2961, 0.8915], ["O", 0.4833, 0.5314, 0.956], ["Nb", 0.8373, 0.5776, 0.328], ["O", 0.6819, 0.184, 0.0776]]}, "structure_after_r2scan": {"lattice_angstrom": [[11.939, -0.598, 0.472], [-0.598, 12.235, 0.326], [0.472, 0.326, 12.084]], "sites_fractional": [["Ba", 0.7232, 0.2851, 0.2676], ["O", 0.2406, 0.1167, 0.9493], ["O", 0.65, 0.1793, 0.8642], ["O", 0.3751, 0.7845, 0.1962], ["Nb", 0.0192, 0.2018, 0.2369], ["Nb", 0.1355, 0.3571, 0.6155], ["Nb", 0.0072, 0.4149, 0.8357], ["Nb", 0.4222, 0.7447, 0.8003], ["O", 0.9867, 0.5503, 0.3431], ["O", 0.1511, 0.799, 0.6415], ["O", 0.8811, 0.1366, 0.192], ["Nb", 0.0392, 0.89, 0.6427], ["O", 0.7194, 0.9477, 0.1967], ["O", 0.205, 0.4855, 0.262], ["O", 0.9988, 0.3184, 0.686], ["Nb", 0.5967, 0.5502, 0.842], ["Nb", 0.5448, 0.0867, 0.9952], ["O", 0.6173, 0.5916, 0.5506], ["Ba", 0.8302, 0.6705, 0.645], ["O", 0.1336, 0.9986, 0.535], ["O", 0.4606, 0.0277, 0.8946], ["O", 0.4367, 0.715, 0.4994], ["O", 0.6819, 0.6597, 0.9183], ["O", 0.0877, 0.7009, 0.0805], ["O", 0.0325, 0.0817, 0.3446], ["Ba", 0.2501, 0.5758, 0.0659], ["O", 0.5938, 0.7943, 0.0804], ["O", 0.9347, 0.8519, 0.5472], ["Nb", 0.2075, 0.2521, 0.9634], ["Ba", 0.8417, 0.9253, 0.3708], ["Ba", 0.6426, 0.6015, 0.1398], ["O", 0.5763, 0.3726, 0.4772], ["O", 0.5261, 0.1934, 0.3274], ["O", 0.3009, 0.3579, 0.065], ["Ba", 0.1129, 0.6848, 0.8344], ["Ba", 0.3899, 0.332, 0.3801], ["O", 0.8595, 0.6674, 0.1972], ["Nb", 0.0788, 0.4322, 0.3397], ["O", 0.9915, 0.8788, 0.1972], ["O", 0.4019, 0.8512, 0.7012], ["Nb", 0.154, 0.1264, 0.4413], ["O", 0.7955, 0.4873, 0.4992], ["O", 0.288, 0.1149, 0.3748], ["O", 0.3202, 0.7549, 0.9223], ["O", 0.5561, 0.8271, 0.857], ["Nb", 0.5848, 0.7226, 0.4658], ["Nb", 0.3498, 0.4507, 0.7346], ["O", 0.1193, 0.2117, 0.1173], ["O", 0.9573, 0.8004, 0.7706], ["O", 0.9685, 0.5364, 0.761], ["O", 0.3341, 0.6007, 0.7672], ["O", 0.8962, 0.0374, 0.9751], ["Nb", 0.9632, 0.7755, 0.103], ["O", 0.4822, 0.9873, 0.1178], ["Nb", 0.7097, 0.3209, 0.8225], ["Nb", 0.5117, 0.8512, 0.2081], ["O", 0.7089, 0.0932, 0.4088], ["O", 0.7845, 0.7018, 0.417], ["O", 0.7249, 0.4933, 0.29], ["O", 0.0183, 0.0064, 0.7516], ["O", 0.5509, 0.6588, 0.7512], ["O", 0.0469, 0.8714, 0.9588], ["O", 0.4965, 0.9357, 0.3414], ["O", 0.4718, 0.2178, 0.027], ["O", 0.7803, 0.9044, 0.82], ["Nb", 0.6539, 0.4418, 0.576], ["O", 0.644, 0.8467, 0.5252], ["Ba", 0.5962, 0.0043, 0.7082], ["Ba", 0.3241, 0.882, 0.5087], ["O", 0.1231, 0.2739, 0.3533], ["Nb", 0.9373, 0.9298, 0.8747], ["O", 0.8509, 0.3424, 0.8775], ["Nb", 0.6851, 0.8258, 0.9392], ["O", 0.0733, 0.484, 0.9479], ["O", 0.6935, 0.3118, 0.6697], ["O", 0.167, 0.4415, 0.7418], ["Nb", 0.5563, 0.0688, 0.4042], ["O", 0.6068, 0.3894, 0.9235], ["O", 0.3223, 0.3428, 0.8538], ["Nb", 0.7777, 0.0528, 0.0922], ["O", 0.1095, 0.4457, 0.4913], ["O", 0.509, 0.406, 0.167], ["O", 0.1793, 0.2237, 0.5586], ["O", 0.8344, 0.808, 0.0044], ["O", 0.3172, 0.4008, 0.5972], ["O", 0.4836, 0.0562, 0.5429], ["Ba", 0.2691, 0.9235, 0.0343], ["O", 0.5826, 0.738, 0.3018], ["O", 0.9631, 0.3426, 0.2592], ["Nb", 0.458, 0.3697, 0.0357], ["O", 0.717, 0.4969, 0.7563], ["O", 0.5073, 0.4494, 0.7191], ["O", 0.6714, 0.9856, 0.9825], ["O", 0.0858, 0.2706, 0.8881], ["O", 0.4695, 0.5243, 0.9613], ["Nb", 0.833, 0.5849, 0.3453], ["O", 0.6834, 0.1629, 0.0926]]}, "run_times": ["r²SCAN and HSE06 on the channel's crystal in our DFT code (8 atoms): 44 s on 16 vCPUs (Intel Xeon).", "melt and quench of the insulator on the channel with PET-MAD, 10 runs (226 atoms): 561 to 2,130 s each on 16 vCPUs (AMD EPYC, Intel Xeon).", "r²SCAN relaxation of the stack in our DFT code, 10 runs (226 atoms): 341 to 716 s each on 16 vCPUs (AMD EPYC, Intel Xeon).", "melt, quench and vibrations of the glass with PET-MAD, on its energy's gradient, 6 runs (97 atoms): 2,370 to 2,499 s each on 4 vCPUs (AMD EPYC).", "r²SCAN relaxation of the glass in our DFT code, 6 runs (97 atoms): 139 to 455 s each on 16 vCPUs (AMD EPYC).", "levels of the glass in our DFT code, once with HSE06 and twice with dielectric-dependent PBE0, 6 runs (97 atoms): 249 to 489 s each on 16 vCPUs (AMD EPYC)."]}